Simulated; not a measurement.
{"material": "GaN with B on 16.7% of the cation sites, as a (0001) film at 0% biaxial strain", "series": ["GaN with 8 X on cation sites, in a cell of 48 formula units, as a film at 0% strain: the element X changes", "Wurtzites with 8 B on cation sites, in a cell of 48 formula units, as a film at 0% strain: the host changes", "GaN with n B on cation sites, in a cell of 48 formula units, as a film at 0% strain: the number n changes", "GaN with 8 B on cation sites, in a cell of 48 formula units, as a film: the strain changes"], "method": "Plane-wave PAW DFT in our DFT code, with static nuclei, in a neutral periodic cell of 48 formula units, Ga40B8N48. Structures were searched with the learned potential PET-MAD, which also proposed the steps, and relaxed on r²SCAN+rVV10's forces at the k-point (¼, ¼, ¼). Values in r²SCAN, PBEsol and LDA are each relaxed again in that functional, on its own lattice, and HSE06's are single points on the r²SCAN+rVV10 structures. Energies, gaps and charges are taken on four k-points that include Γ, after a search for lower electronic states, which also tries spin in the main method, and in the others if the gap is narrow. A gap is between the last filled and the first empty level there, a defect's included. The smooth cutoff is centred at 570 eV, or 510 eV in HSE06. The film is a bulk cell with no surfaces, whose plane is held at this strain from the same composition's stress-free wurtzite phase (positive is tensile). Its height is free. The cations are in one fixed quasi-random arrangement. Coordinations are Hoppe's effective ones, with their weighted bond lengths. The dopants' and vacancies' sites aren't searched again in the reversed state, so it can differ in energy. Uniform reversal is a climbing elastic band on which the columns of atoms along c are held in step. The atoms are otherwise free. A barrier is its top over the starting state. That top wasn't tested for a second unstable direction, so a lower way may lie beside it. The polarisation is half the charge that a reversal moves along c, by Berry phases. Those phases, and the images' and the reversed state's energies, are at (¼, ¼, ¼). The steepest slope is the field along c at which the band's own path would run downhill throughout. Nothing is relaxed in a field, so it only estimates the intrinsic coercive field. Real films switch by nuclei and moving walls, at lower fields. The free path holds no atoms, and its barrier depends on the cell's size. It was searched with PET-MAD, on which its way between the saddles rests. The other methods have only the saddle that is highest in the main one.", "known_errors": ["The checks against measurements give mean differences, for r²SCAN+rVV10 unless another method is named. Our marks were set beforehand. A value's is in brackets, and changes between compositions or stresses have to be within 50% of their size, with 80% going the right way.", "The polarisation, against the remanent one of AlScN, AlBN, AlYN, AlGdN, GaScN and ZnMgO films: 7% off on 15 values (mark 10%); the changes are 37% off; 6 of 6 go the right way. This met our marks.", "The steepest slope of a uniform reversal's energy against its polarisation, in stress-free cells, against alloy films' coercive fields: 4.0 times as large on 9 values (mark 50%). This missed our marks. In clamped AlScN it's 6 times. Films switch by nuclei and moving walls.", "That slope's relative changes, against those of coercive fields: the changes are 39% off; 12 of 14 go the right way. This met our marks.", "Barriers have no measured values. Other dopants weren't checked, nor the effects of vacancies.", "VASP's r²SCAN+rVV10 differs by 1% on 6 barriers (of 228 meV per formula unit on average).", "In undoped crystals, on 24 barriers (of 409 meV per formula unit on average), the differences from the RPA are 3% for r²SCAN+rVV10, 4% for r²SCAN, 8% for PBEsol, 4% for LDA and 2% for HSE06.", "The free path is searched twice, the second time harder, and the lower sound one is kept. ", "Our DFT code warns that the Berry phases' mesh is coarse, but 2×2×4 k-points changed 7 polarisations by 0.2% at most.", "Another quasi-random arrangement of the dopants changed 12 uniform barriers by 4% on average, and 19 meV per formula unit at most."], "starting_state": {"r²SCAN+rVV10": {"a_A": 3.07, "c_A": 5.04, "c_over_a": 1.641, "mean_u": 0.3784, "least_and_most_buckling_of_a_column_A": [0.28, 0.86], "volume_per_cation_site_A3": 20.57, "by_element": {"Ga": {"coordination": 4.0, "bond_A": 1.934, "bader_charge_e": 1.66}, "B": {"coordination": 3.8, "bond_A": 1.625, "bader_charge_e": 2.21}, "N": {"coordination": 3.4, "bond_A": 1.828, "bader_charge_e": -1.75}}, "mean_stress_in_the_plane_GPa": 0.0}, "gap_eV": {"r²SCAN+rVV10": 2.68, "HSE06": 3.56}}, "uniform_reversal": {"by the layered hexagonal structure": {"motion": "Each buckled layer flattens, and buckles the other way.", "barrier_meV_per_formula_unit": {"r²SCAN+rVV10": 416.0, "r²SCAN": 397.0, "PBEsol": 410.0, "LDA": 437.0, "HSE06": 402.0}, "polarisation_uC_per_cm2": {"r²SCAN+rVV10": 142.1, "r²SCAN": 141.3, "PBEsol": 142.2, "LDA": 145.6}, "steepest_slope_as_a_field_there_and_back_MV_per_cm": {"r²SCAN+rVV10": [37.9, 36.5], "r²SCAN": [37.0, 35.5], "PBEsol": [37.8, 36.5], "LDA": [40.5, 39.3]}, "reversed_state's_energy_meV_per_formula_unit": {"r²SCAN+rVV10": 4.1, "r²SCAN": 4.8, "PBEsol": 3.1, "LDA": 2.5}, "r²SCAN+rVV10": {"anions'_mean_travel_against_the_cations_A": 1.233, "effective_charge_of_an_anion_over_that_travel_e": -2.96, "images": {"charge_switched_uC_per_cm2": [0.0, 3.7, 16.5, 37.4, 65.9, 100.1, 141.8, 180.3, 213.2, 242.1, 264.6, 279.3, 284.3], "energy_meV_per_formula_unit": [0.0, 11.1, 67.4, 168.0, 285.2, 380.4, 417.1, 385.1, 298.5, 187.8, 85.5, 20.0, 4.1], "largest_force_left_eV_per_A": 0.05}}, "top": {"r²SCAN+rVV10": {"a_A": 3.07, "c_A": 5.328, "c_over_a": 1.735, "mean_u": 0.5002, "least_and_most_buckling_of_a_column_A": [-0.16, 0.01], "volume_per_cation_site_A3": 21.75, "by_element": {"Ga": {"coordination": 3.2, "bond_A": 1.867, "bader_charge_e": 1.68}, "B": {"coordination": 2.9, "bond_A": 1.484, "bader_charge_e": 2.27}, "N": {"coordination": 2.5, "bond_A": 1.712, "bader_charge_e": -1.78}}, "mean_stress_in_the_plane_GPa": -8.3}, "gap_eV": {"r²SCAN+rVV10": 2.31, "HSE06": 3.2}}}}, "lowest_free_path_found": {"search": "PET-MAD relaxed 10 paths, towards 1 reversed state. The one that was kept, by its r²SCAN+rVV10 top, began as the route by the layered hexagonal structure, taken by single columns. It has 25 high summits in PET-MAD, of which r²SCAN+rVV10 refined 1.", "barrier_meV_per_formula_unit": {"r²SCAN+rVV10": 111.6, "r²SCAN": 104.2, "PBEsol": 108.3, "LDA": 117.2, "HSE06": 102.0}, "r²SCAN+rVV10": {"barrier_eV_per_cell": 5.36, "barrier_over_the_lowest_uniform_one": 0.27, "columns_at_the_top": {"under a fifth of the way": 10, "on their way": 2, "over four fifths of the way": 12}}, "top": {"r²SCAN+rVV10": {"a_A": 3.07, "c_A": 5.173, "c_over_a": 1.685, "mean_u": 0.5199, "least_and_most_buckling_of_a_column_A": [-0.81, 0.78], "volume_per_cation_site_A3": 21.12, "by_element": {"Ga": {"coordination": 3.9, "bond_A": 1.928, "bader_charge_e": 1.67}, "B": {"coordination": 3.6, "bond_A": 1.597, "bader_charge_e": 2.23}, "N": {"coordination": 3.2, "bond_A": 1.81, "bader_charge_e": -1.76}}, "mean_stress_in_the_plane_GPa": -1.2}, "gap_eV": {"r²SCAN+rVV10": 2.68, "HSE06": 3.59}}}, "changes": {"from": "GaN with B on 16.7% of the cation sites, stress-free", "the barrier to uniform reversal by the layered hexagonal structure, in meV per formula unit": {"r²SCAN+rVV10": 18.4, "r²SCAN": 12.2, "PBEsol": 18.4, "LDA": 21.2, "HSE06": 14.8, "methods_agree_on_the_sign": "yes"}, "the barrier on the lowest free path found, in meV per formula unit": {"r²SCAN+rVV10": -0.5, "r²SCAN": -1.5, "PBEsol": 0.5, "LDA": 1.0, "HSE06": -0.8, "methods_agree_on_the_sign": "too close to tell"}, "the polarisation that reverses by the layered hexagonal structure, in μC/cm²": {"r²SCAN+rVV10": 0.0, "r²SCAN": 0.0, "PBEsol": 0.1, "LDA": 0.0, "methods_agree_on_the_sign": "too close to tell"}}, "r²SCAN+rVV10_structure_at_the_top_by_the_layered_hexagonal_structure": {"cell_A": [[9.211, 0.0, 0.0], [0.0, 10.636, 0.0], [0.0, 0.0, 10.656]], "fractional_positions": {"Ga": "0.9883 0.9993 0.9935; 0.1627 0.2573 0.9936; 0.9837 0.1817 0.2236; 0.1642 0.4306 0.2142; 0.0148 0.9983 0.4463; 0.1778 0.2460 0.4423; 0.0116 0.1616 0.7156; 0.1870 0.4286 0.7208; 0.9910 0.5021 0.9686; 0.1720 0.7413 0.0099; 0.9797 0.6601 0.2243; 0.1720 0.9107 0.2012; 0.0094 0.4996 0.4683; 0.1843 0.7442 0.4321; 0.0208 0.6723 0.7161; 0.1808 0.9042 0.7400; 0.3448 0.9958 0.9751; 0.5143 0.2435 0.0034; 0.3331 0.1596 0.1946; 0.5046 0.4344 0.2189; 0.4766 0.2510 0.4444; 0.3379 0.1800 0.7522; 0.3454 0.5052 0.9631; 0.5114 0.7576 0.9565; 0.5043 0.8963 0.2278; 0.4812 0.7412 0.4873; 0.4922 0.9136 0.7129; 0.8262 0.2375 0.9394; 0.6696 0.1781 0.2508; 0.6489 0.0008 0.4702; 0.8362 0.2547 0.4940; 0.6455 0.1788 0.6887; 0.8309 0.4174 0.7119; 0.6674 0.4970 0.9508; 0.8299 0.7612 0.9546; 0.8201 0.9073 0.2499; 0.6468 0.4966 0.4893; 0.8331 0.7444 0.4838; 0.6610 0.6622 0.7134; 0.8336 0.9241 0.6880", "B": "0.3293 0.9924 0.4664; 0.4969 0.4286 0.7268; 0.3498 0.6584 0.2150; 0.3307 0.4973 0.4556; 0.3462 0.6619 0.7280; 0.6689 0.9993 0.9688; 0.8246 0.4290 0.2224; 0.6636 0.6543 0.2237", "N": "0.9946 0.9947 0.2247; 0.1696 0.2543 0.2254; 0.9961 0.1716 0.4361; 0.1937 0.4233 0.4542; 0.0124 0.9921 0.7141; 0.1702 0.2588 0.7095; 0.9939 0.1704 0.0023; 0.1678 0.4271 0.9813; 0.9697 0.4853 0.2232; 0.2008 0.7336 0.2220; 0.0010 0.6703 0.4278; 0.1941 0.9197 0.4605; 0.0088 0.5037 0.7129; 0.2066 0.7309 0.7184; 0.9888 0.6710 0.0118; 0.1608 0.9124 0.9797; 0.3455 0.9890 0.1765; 0.4948 0.2566 0.2237; 0.3304 0.1311 0.4668; 0.4686 0.4269 0.4367; 0.3386 0.0073 0.7640; 0.4910 0.2897 0.7224; 0.3337 0.1721 0.9792; 0.5089 0.4151 0.0063; 0.3325 0.5266 0.2048; 0.5062 0.7150 0.2266; 0.3289 0.6312 0.4720; 0.4645 0.9173 0.4673; 0.3633 0.5153 0.7432; 0.4761 0.7397 0.7159; 0.3436 0.6753 0.9696; 0.5345 0.9278 0.9722; 0.6577 0.0050 0.2645; 0.8188 0.2903 0.2216; 0.6566 0.1797 0.4749; 0.8321 0.4265 0.5107; 0.6555 0.0029 0.6736; 0.8338 0.2393 0.7110; 0.6654 0.1371 0.9640; 0.8332 0.4095 0.9226; 0.6894 0.5145 0.2265; 0.7902 0.7368 0.2240; 0.6596 0.6688 0.5146; 0.8354 0.9179 0.4691; 0.6381 0.4857 0.7119; 0.8435 0.7509 0.7137; 0.6719 0.6645 0.9220; 0.8072 0.9321 0.9679"}}, "run_times": ["one route's r²SCAN+rVV10 relaxations and elastic bands in our DFT code, with starts and steps from PET-MAD (96 atoms): 843 s on 8 vCPUs (AMD EPYC).", "a search for paths with PET-MAD, and its r²SCAN+rVV10 saddles in our DFT code, 2 runs (96 atoms): 2,263 to 4,285 s each on 16 vCPUs (Intel Xeon 6975P-C).", "r²SCAN+rVV10 single points in our DFT code, with a search for lower electronic states and Bader charges (96 atoms): 251 s on 16 vCPUs (Intel Xeon 6975P-C).", "the phases, bands and saddle relaxed again in r²SCAN, in our DFT code, with steps from PET-MAD (96 atoms): 493 s on 8 vCPUs (AMD EPYC).", "r²SCAN single points in our DFT code, with a search for lower electronic states (96 atoms): 59 s on 16 vCPUs (Intel Xeon 6975P-C).", "the phases, bands and saddle relaxed again in PBEsol, in our DFT code, with steps from PET-MAD (96 atoms): 892 s on 8 vCPUs (AMD EPYC).", "PBEsol single points in our DFT code, with a search for lower electronic states (96 atoms): 40 s on 16 vCPUs (Intel Xeon 6975P-C).", "the phases, bands and saddle relaxed again in LDA, in our DFT code, with steps from PET-MAD (96 atoms): 941 s on 8 vCPUs (AMD EPYC).", "LDA single points in our DFT code, with a search for lower electronic states (96 atoms): 59 s on 16 vCPUs (Intel Xeon 6975P-C).", "HSE06 single points in our DFT code, with a search for lower electronic states (96 atoms): 27 s on one H100.", "r²SCAN+rVV10 single points in our DFT code, with a search for lower electronic states and Berry phases (96 atoms): 119 s on 16 vCPUs (Intel Xeon 6975P-C).", "r²SCAN single points in our DFT code, with a search for lower electronic states and Berry phases (96 atoms): 122 s on 16 vCPUs (Intel Xeon 6975P-C).", "PBEsol single points in our DFT code, with a search for lower electronic states and Berry phases (96 atoms): 180 s on 16 vCPUs (Intel Xeon).", "LDA single points in our DFT code, with a search for lower electronic states and Berry phases (96 atoms): 93 s on 16 vCPUs (Intel Xeon 6975P-C)."]}